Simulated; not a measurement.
{"formula": "CuAgAu2", "space_group": "P4/mmm", "property": "electric field gradients and quadrupole couplings", "method": {"name": "r²SCAN", "program": "dft", "known_error": "These runs use's own PAW data, which differ from the ground state's."}, "notes": ["The gradients are for atoms at rest. Vzz is the tensor's principal value of largest size. A coupling is the size of eQVzz/h, for the isotope's tabulated quadrupole moment Q (Stone, IAEA, INDC(NDS)-0833, 2021).", "Spin–orbit coupling is left out, which can move the gradients at and beside Au. In our tests it moved some heavy elements' by next to nothing, and Bi's in Bi₂Se₃ by over half."], "caution": "Some of these results are doubtful; see the notes after them.", "structure": {"cell": {"a": 2.892, "c": 7.627}, "sites": [["Cu", "1a", 0, 0, 0], ["Ag", "1b", 0, 0, 0.5], ["Au", "2h", 0.5, 0.5, 0.2261]], "relaxed_in": "r²SCAN", "starting_structure": "a calculated one from the Alexandria database"}, "values": {"sites": {"Cu": {"Vzz_1e21_V_per_m2": -0.75, "asymmetry": 0.0, "isotope": "63Cu", "quadrupole_coupling_size_MHz": 3.99, "highest_NQR_line_MHz": 1.99}, "Ag": {"Vzz_1e21_V_per_m2": -2.19, "asymmetry": 0.0}, "Au": {"Vzz_1e21_V_per_m2": 5.77, "asymmetry": 0.0, "Vzz_axis": "along c", "isotope": "197Au", "quadrupole_coupling_size_MHz": 76.3, "highest_NQR_line_MHz": 38.2}}}, "ground_state": {"method": "r²SCAN", "program": "dft", "energy_above_hull_meV_per_atom": 0, "magnetic_order": "none"}, "notes_on_the_results": {"notes": ["By Löwdin's projections in the DFT code, Au's d orbitals hold 9.78 electrons, and dxy + dx²−y² − (dxz + dyz)/2 − dz² is −0.01, with z along the axis of Vzz. These counts move charge from anions to cations, so they compare only between sites with like neighbours, and to about 0.03 electron. A positive imbalance makes Vzz more positive, but uneven p orbitals, which aren't counted, often outweigh it.", "The gradient at Au is less sure than the known error says. Those of linear gold(I) were 11 to 38% too small, and those of square-planar gold(III) up to 1.9 mm/s off, most of all where the measured one is near zero.", "At Cu and Ag, a coarser mesh of k-points may change the gradient by up to a quarter, or by 0.04 × 10²¹ V/m² where it is small.", "The remaining notes are on the crystal's structure and ground state.", "The crystal's relaxation began in space group Pmmm with 4 atoms in the primitive cell, and ended within 0.03 Å of the higher symmetry of space group P4/mmm."]}, "run_times": {"this_property": ["r²SCAN single point with electric field gradients (4 atoms, 15,680 k-points): 91 s on 4 vCPUs (Intel Xeon).", "r²SCAN single point with electric field gradients on a coarser k-mesh as a check (4 atoms, 6,174 k-points): 45 s on 4 vCPUs (Intel Xeon).", "r²SCAN single point (4 atoms, 3,072 k-points): 21 s on 4 vCPUs (AMD EPYC).", "Together these used 10 vCPU-minutes."]}}